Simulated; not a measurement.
{"formula": "Sr3Tl5", "space_group": "Cmcm", "property": "surface energy and work function", "of": {"face": "(1 1 0)", "termination": "Tl, with Sr at 0.58 Å beneath it as cut"}, "method": {"name": "r²SCAN on a slab", "program": "dft", "known_error": "In our r²SCAN tests, work functions were 0.2 eV too low on average and up to 0.7 (37 faces of 16 crystals), and five elements' mean surface energies within 21% of measurement; compounds' are untested."}, "notes": ["The surface stress is rough: in our test on one face of a metal, it went from 0.8 to 1.9 N/m with the mesh and the thickness.", "The cut breaks 23.5 Sr–Tl (3.47 to 3.67 Å) and 5.2 Tl–Tl (3.55 to 3.73 Å) bonds per nm², for the two new faces together.", "The slab is bare and stoichiometric. A learned potential (PET-OMat) chose its cut and starting positions, from which r²SCAN relaxed it. A reconstruction may have been missed, and no other thickness was tried.", "The values leave out spin–orbit coupling."], "structure": {"cell": {"a": 10.666, "b": 8.729, "c": 11.117}, "sites": [["Sr", "4c", 0, 0.1108, 0.25], ["Sr", "8e", 0.2917, 0, 0], ["Tl", "4c", 0, 0.497, 0.25], ["Tl", "8f", 0, 0.1949, 0.5456], ["Tl", "8g", 0.2029, 0.7718, 0.25]], "relaxed_in": "r²SCAN", "starting_structure": "a calculated one from the Materials Project", "slab": {"atoms": 32, "thickness_A": 13.5, "surface_cell": {"a": 6.89, "b": 11.12, "gamma": 90.0}}}, "values": {"surface_energy_J_per_m2": 0.58, "work_function_eV": 3.05, "tensile_surface_stress_averaged_over_directions_N_per_m": 0.2, "outer_atoms_move_out_from_slab_middle_A": {"Tl": -0.22}}, "ground_state": {"method": "r²SCAN", "program": "dft", "energy_above_hull_meV_per_atom": 22, "magnetic_order": "none"}, "notes_on_the_results": {"notes": ["Another cut of this face gives 0.55 J/m²."]}, "run_times": {"this_property": ["The learned potential PET-OMat, first guess at the structure, which DFT may not use (16 atoms): 9 s on 4 vCPUs (Intel Xeon).", "The learned potential PET-OMat, screening and relaxations of candidate slabs, 3 runs (at most 112 atoms): from 45 s (1 face) to 6.9 min (13 faces) on 16 vCPUs (AMD EPYC), summing to 9.2 min.", "r²SCAN relaxation in a fixed cell, 5 runs (cell with vacuum): from 28 s (16 atoms, 36 k-points, 5 steps) to 4.0 min (32 atoms, 18 k-points, 12 steps) on 16 vCPUs (AMD EPYC), summing to 9.2 min.", "r²SCAN single point, 9 runs: from 22 s (16 atoms, 64 k-points, cell with vacuum) to 93 s (32 atoms, 32 k-points, cell with vacuum) on 16 vCPUs (AMD EPYC), summing to 7.5 min.", "Together these used 6.9 vCPU-hours.", "These runs were for 5 cuts of its faces together."]}}